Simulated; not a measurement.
{"subject": "A step of wet etching: the B–N bond of B(NH₂)(OH)–NHB(NH₂)₂, attacked in water by HF₂⁻, with 3 further water molecules", "context": "The cluster is a free molecule that stands for one site of boron nitride, with no lattice to hold it. The etchant is met in buffered and dilute HF. Clusters and etchants are crossed systematically, so this needn't be a workable etch, and one step's rate isn't a film's etch rate.", "cluster_smiles": "NB(N)[NH:2][B:1](N)O", "etchant_smiles": "[F-:3].F", "numbered_atoms": "1 is the centre, 2 leaves it, and 3 or an atom like it attacks. Protons on N, O, S and halogens are free to move, so the names are of the starting forms.", "total_charge": -1, "method": {"search": "A learned potential (OrbMol-v2), with a correction for the solvent that we fitted to DFT, searched at random for the complexes, intermediates and saddles, with protons passing directly or by way of the other molecules. It kept only paths on which the named etchant breaks the named bond, though a water may bind the centre too, and which leave the cluster's other bonds whole. So an attack by another of the molecules, on another bond or on a capping group may be faster. Most of that search ran on a quicker network that we taught to copy the potential, which then refined the lowest. All structures are closed shells, so no path by way of radicals, or of the solid's own electrons and holes, was searched.", "structures_and_vibrations": "B3LYP-D4 in PySCF, in a C-PCM continuum of water with SMD's radii (but at least 2 Å for metals), then converged the lowest candidates, followed each saddle downhill to both its ends by relaxations in short steps, and gave the vibrations, by differences of its forces. Its basis is def2-SVP on H to F, and def2-TZVP on heavier atoms without the main groups' f functions, with diffuse functions on N, chalcogens and halogens. Every structure, vibration and energy here is from DFT or beyond. ", "energies": "Final energies are single points by PySCF, in the def2-TZVPD basis with density fitting, in SMD's continuum of water at 25 °C, with SMD18's radii for Br and I and at least 2 Å for each metal. Elements past Kr have def2's scalar-relativistic core potentials, and there is no other relativity, no spin–orbit coupling and no counterpoise correction. The second continuum is C-PCM, with 1.2 times the van der Waals radii (1.32 Å for H, and at least 2.4 Å for metals) and no surface tensions. The values in a vacuum are on the same structures. There most ions with two or more negative charges don't bind their last electrons, which only the basis holds in. CCSD(T) is a composite estimate of its basis limit in a vacuum, with ωB97M-V's solvation energy added: Hartree–Fock in quadruple zeta, MP2's correlation extrapolated from triple and quadruple zeta (both by PySCF), and Psi4's DLPNO-CCSD(T) less its local MP2 in triple zeta, with its normal cut-offs, but for a tight one on pairs and looser ones on triples. The bases are jun-cc-pV(n+d)Z for H, B to F and Al to Cl, cc-pwCVnZ for the d block, and aug-cc-pwCVnZ less its highest diffuse shell for the heavier p block, with core potentials from Cu on. The d block's outer cores and the heavier p block's d shells are correlated, and other cores are frozen. On 14 small reactions of ours, the local approximation was 0.014 eV (0.6% of their mean size) from canonical CCSD(T) on average, and at most 0.04 eV (3%), and bound every complex a little too weakly.", "charges_and_bond_orders": "Charges, Wiberg's bond orders (both in intrinsic atomic orbitals) and frontier levels are ωB97M-V's in SMD. Atoms are numbered by their lines in that point's own structure, and angles are in degrees.", "free_energies": "A free energy adds to each method's energy the zero-point and thermal terms of a rigid rotor and harmonic oscillator, with Grimme's free-rotor entropy for soft modes, at 1 mol/L. Each state is the lowest arrangement that was found for it, with no symmetry number or entropy of conformers, so values are for one bond. Changes of conformer and of hydrogen bonds, the moves of protons away from an intermediate's centre or within the reactants' and products' complexes, and a metal's uptake of water are all taken to be fast.", "barriers_and_rates": "The barrier is the largest rise in free energy along the path, from the separate reactants, their complex, or any intermediate that is reached before that rise's top. B3LYP-D4, with estimated thermal terms, judges which minima off the path are so reached. But where such a minimum seemed deep enough to raise the barrier, and its way in lay within about 30 kJ/mol of that top, ωB97M-V at 25 °C settles it for all methods. Every method's barrier is along the path that is lowest by ωB97M-V, which needn't be its own lowest. Rates are Eyring's, with no tunnelling or recrossing. The continuum is that of pure water at 25 °C at every temperature, which is a rough stand-in for a hot or concentrated bath, and its own entropy is counted in the energy. Bringing molecules together costs a gas's entropy here, so a barrier from the separate reactants probably grows too fast with temperature, by roughly 15 kJ/mol in 100 K, and these rates give no reliable activation energy."}, "known_errors": "These calculations missed their check against measurements, in every method. On 31 measured rates of molecules in water, ωB97M-V's barriers are 13 kJ/mol (17%) off on average, which is over a hundredfold in rate. It orders 49 of 53 clearly different pairs of molecules' rates rightly, but its differences are about as far off as the measured ones are large. Against 19 etch rates of Si, Ge and their compounds, each taken as one site's barrier, it's 27 kJ/mol (30%) off, and orders only 16 of 21 clear pairs rightly, so it doesn't predict selectivities. Its 22 activation energies are 30 kJ/mol (51%) too low on average. No molecule tested an oxidation, fluoride's attack on Si, or any bond of Si or Ge but Si–O, and nothing tested HfO₂, ZrO₂, a low-k film or any III–V compound but AlN. In our own tests, three new searches in place of the one, with an earlier and less thorough way of following them up, moved 102 barriers by 4 kJ/mol (6%) on average, 13 of them by over 10, and by at most 26. Converging and vibrating the structures again in a triple-zeta basis on every atom moved 21 smaller cases' barriers by 1.2 kJ/mol (1.4%) on average, and by at most 4. The forces leave out the grid's response. Adding it, on a finer grid, moved 34 structures' free energies by 0.3 kJ/mol on average (0.4% of a typical barrier), and by at most 3.", "separate_reactants": {"about": "The zero of every level is the cluster alone at 1 mol/L, and the etchant together with its waters at 1 mol/L, each in the continuum. The etchant's waters are arranged as in a further search, for forms with fewer hydrogen bonds, whose softer vibrations lower the free energy. ", "cluster": {"centre": "B5", "centre's_charge": 0.83, "centre's_neighbours": [{"atoms": "B5–N4", "group": "NH(B), which leaves", "length_ang": 1.435, "bond_order": 1.01, "charge": -0.87, "hydrogen_bonds_accepted": 0}, {"atoms": "B5–N6", "group": "NH₂", "length_ang": 1.424, "bond_order": 1.11, "charge": -0.86, "hydrogen_bonds_accepted": 0, "angle_from_the_leaving_atom": 121}, {"atoms": "B5–O7", "group": "OH", "length_ang": 1.396, "bond_order": 0.96, "charge": -0.75, "hydrogen_bonds_accepted": 0, "angle_from_the_leaving_atom": 118}], "highest_filled_eV": -9.038, "lowest_empty_eV": 0.592}, "etchant_with_its_waters": {"molecules": "HF₂⁻ + 3 H₂O", "highest_filled_eV": -11.33, "imaginary_modes_counted_as_real_per_cm": ["52i"]}}, "mechanism": "associative: the centre takes a new group, and the bond breaks afterwards", "lowest_path_found": [{"point": "the reactants' complex", "molecules": "B₂H₉N₄O⁺ + 2 F⁻ + 3 H₂O", "free_energy_at_25_C_kJ_per_mol": {"ωB97M-V": 33.6, "PBE0-D3(BJ)": 26.9, "r²SCAN-D4": 19.2, "LC-ωPBE-D3(BJ)": 34.2, "ωB97M-V in C-PCM": 44.5}, "energy_without_thermal_terms_by_ωB97M-V_kJ_per_mol": -50.7, "centre": "B5", "centre's_charge": 0.81, "centre's_neighbours": [{"atoms": "B5–N4", "group": "NH(B), which leaves", "length_ang": 1.455, "bond_order": 0.94, "charge": -0.86, "hydrogen_bonds_accepted": 0}, {"atoms": "B5–N6", "group": "NH₂", "length_ang": 1.432, "bond_order": 1.08, "charge": -0.84, "hydrogen_bonds_accepted": 1, "angle_from_the_leaving_atom": 118}, {"atoms": "B5–O7", "group": "OH", "length_ang": 1.37, "bond_order": 1.05, "charge": -0.76, "hydrogen_bonds_accepted": 0, "angle_from_the_leaving_atom": 125}], "imaginary_modes_counted_as_real_per_cm": ["52i", "6i"]}, {"point": "saddle 1", "what": "Between the two ends of its descents, B5–F8 forms.", "unstable_mode_per_cm": "153i", "that_mode_mostly_changes": ["B5–F8"], "free_energy_at_25_C_kJ_per_mol": {"ωB97M-V": 62.7, "PBE0-D3(BJ)": 62.8, "r²SCAN-D4": 50.1, "LC-ωPBE-D3(BJ)": 67.7, "ωB97M-V in C-PCM": 71.3}, "energy_without_thermal_terms_by_ωB97M-V_kJ_per_mol": -27.4, "centre": "B5", "centre's_charge": 0.84, "centre's_neighbours": [{"atoms": "B5–N4", "group": "NH(B), which leaves", "length_ang": 1.427, "bond_order": 1.05, "charge": -0.84, "hydrogen_bonds_accepted": 0}, {"atoms": "B5–N6", "group": "NH₃", "length_ang": 1.556, "bond_order": 0.72, "charge": -0.66, "hydrogen_bonds_accepted": 0, "angle_from_the_leaving_atom": 115}, {"atoms": "B5–O7", "group": "OH", "length_ang": 1.359, "bond_order": 1.08, "charge": -0.74, "hydrogen_bonds_accepted": 0, "angle_from_the_leaving_atom": 122}, {"atoms": "B5–F8", "group": "F", "length_ang": 2.201, "bond_order": 0.18, "charge": -0.69, "hydrogen_bonds_accepted": 2, "angle_from_the_leaving_atom": 103}]}, {"point": "intermediate 1", "what": "an adduct", "molecules": "B₂H₉N₄OF + F⁻ + 3 H₂O", "free_energy_at_25_C_kJ_per_mol": {"ωB97M-V": 11.2, "PBE0-D3(BJ)": 9.0, "r²SCAN-D4": 2.0, "LC-ωPBE-D3(BJ)": 13.6, "ωB97M-V in C-PCM": 17.2}, "energy_without_thermal_terms_by_ωB97M-V_kJ_per_mol": -88.7, "centre": "B5", "centre's_charge": 0.89, "centre's_neighbours": [{"atoms": "B5–N4", "group": "NH(B), which leaves", "length_ang": 1.495, "bond_order": 0.85, "charge": -0.87, "hydrogen_bonds_accepted": 0}, {"atoms": "B5–N6", "group": "NH₃", "length_ang": 1.623, "bond_order": 0.61, "charge": -0.7, "hydrogen_bonds_accepted": 0, "angle_from_the_leaving_atom": 110}, {"atoms": "B5–O7", "group": "OH", "length_ang": 1.453, "bond_order": 0.84, "charge": -0.77, "hydrogen_bonds_accepted": 1, "angle_from_the_leaving_atom": 110}, {"atoms": "B5–F8", "group": "F", "length_ang": 1.446, "bond_order": 0.69, "charge": -0.52, "hydrogen_bonds_accepted": 0, "angle_from_the_leaving_atom": 112}]}, {"point": "saddle 2", "what": "Between the two ends of its descents, H19 moves from O10 to N4.", "unstable_mode_per_cm": "973i", "that_mode_mostly_changes": ["O10–H19", "N4–H19"], "free_energy_at_25_C_kJ_per_mol": {"ωB97M-V": 59.4, "PBE0-D3(BJ)": 50.7, "r²SCAN-D4": 39.3, "LC-ωPBE-D3(BJ)": 56.0, "ωB97M-V in C-PCM": 64.9}, "energy_without_thermal_terms_by_ωB97M-V_kJ_per_mol": -24.9, "centre": "B5", "centre's_charge": 0.9, "centre's_neighbours": [{"atoms": "B5–N4", "group": "NH₂(B), which leaves", "length_ang": 1.557, "bond_order": 0.71, "charge": -0.81, "hydrogen_bonds_accepted": 0}, {"atoms": "B5–N6", "group": "NH₃", "length_ang": 1.594, "bond_order": 0.67, "charge": -0.68, "hydrogen_bonds_accepted": 0, "angle_from_the_leaving_atom": 110}, {"atoms": "B5–O7", "group": "OH", "length_ang": 1.435, "bond_order": 0.88, "charge": -0.79, "hydrogen_bonds_accepted": 1, "angle_from_the_leaving_atom": 113}, {"atoms": "B5–F8", "group": "F", "length_ang": 1.434, "bond_order": 0.72, "charge": -0.51, "hydrogen_bonds_accepted": 0, "angle_from_the_leaving_atom": 108}], "other_changing_bonds": [{"atoms": "N4–H19", "length_ang": 1.249, "bond_order": 0.45}, {"atoms": "O10–H19", "length_ang": 1.273, "bond_order": 0.39}]}, {"point": "intermediate 2", "what": "an adduct", "molecules": "B₂H₁₀N₄OF⁺ + F⁻ + OH⁻ + 2 H₂O", "free_energy_at_25_C_kJ_per_mol": {"ωB97M-V": 57.5, "PBE0-D3(BJ)": 50.7, "r²SCAN-D4": 41.7, "LC-ωPBE-D3(BJ)": 54.3, "ωB97M-V in C-PCM": 66.2}, "energy_without_thermal_terms_by_ωB97M-V_kJ_per_mol": -29.5, "centre": "B5", "centre's_charge": 0.91, "centre's_neighbours": [{"atoms": "B5–N4", "group": "NH₂(B), which leaves", "length_ang": 1.595, "bond_order": 0.64, "charge": -0.74, "hydrogen_bonds_accepted": 0}, {"atoms": "B5–N6", "group": "NH₃", "length_ang": 1.576, "bond_order": 0.69, "charge": -0.7, "hydrogen_bonds_accepted": 0, "angle_from_the_leaving_atom": 109}, {"atoms": "B5–O7", "group": "OH", "length_ang": 1.413, "bond_order": 0.94, "charge": -0.82, "hydrogen_bonds_accepted": 0, "angle_from_the_leaving_atom": 113}, {"atoms": "B5–F8", "group": "F", "length_ang": 1.438, "bond_order": 0.7, "charge": -0.53, "hydrogen_bonds_accepted": 0, "angle_from_the_leaving_atom": 105}]}, {"point": "saddle 3", "what": "Between the two ends of its descents, H26 moves from N6 to O12.", "unstable_mode_per_cm": "639i", "that_mode_mostly_changes": ["O12–H26", "N6–H26"], "free_energy_at_25_C_kJ_per_mol": {"ωB97M-V": 48.3, "PBE0-D3(BJ)": 41.0, "r²SCAN-D4": 29.4, "LC-ωPBE-D3(BJ)": 44.7, "ωB97M-V in C-PCM": 62.5}, "energy_without_thermal_terms_by_ωB97M-V_kJ_per_mol": -30.0, "note": "By ωB97M-V, with the thermal terms, it lies under a neighbouring minimum, and so is no barrier from that side.", "centre": "B5", "centre's_charge": 0.91, "centre's_neighbours": [{"atoms": "B5–N4", "group": "NH₂(B), which leaves", "length_ang": 1.626, "bond_order": 0.6, "charge": -0.73, "hydrogen_bonds_accepted": 0}, {"atoms": "B5–N6", "group": "NH₃", "length_ang": 1.559, "bond_order": 0.72, "charge": -0.75, "hydrogen_bonds_accepted": 0, "angle_from_the_leaving_atom": 108}, {"atoms": "B5–O7", "group": "OH", "length_ang": 1.416, "bond_order": 0.91, "charge": -0.82, "hydrogen_bonds_accepted": 0, "angle_from_the_leaving_atom": 111}, {"atoms": "B5–F9", "group": "F", "length_ang": 1.424, "bond_order": 0.73, "charge": -0.51, "hydrogen_bonds_accepted": 0, "angle_from_the_leaving_atom": 106}], "other_changing_bonds": [{"atoms": "N6–H26", "length_ang": 1.204, "bond_order": 0.52}, {"atoms": "O12–H26", "length_ang": 1.324, "bond_order": 0.34}]}, {"point": "intermediate 3", "what": "an adduct", "molecules": "B₂H₉N₄OF + F⁻ + 3 H₂O", "free_energy_at_25_C_kJ_per_mol": {"ωB97M-V": 35.5, "PBE0-D3(BJ)": 34.5, "r²SCAN-D4": 25.7, "LC-ωPBE-D3(BJ)": 38.3, "ωB97M-V in C-PCM": 40.9}, "energy_without_thermal_terms_by_ωB97M-V_kJ_per_mol": -58.0, "centre": "B5", "centre's_charge": 0.9, "centre's_neighbours": [{"atoms": "B5–N4", "group": "NH₂(B), which leaves", "length_ang": 1.642, "bond_order": 0.58, "charge": -0.73, "hydrogen_bonds_accepted": 0}, {"atoms": "B5–N6", "group": "NH₂", "length_ang": 1.517, "bond_order": 0.84, "charge": -0.88, "hydrogen_bonds_accepted": 1, "angle_from_the_leaving_atom": 109}, {"atoms": "B5–O7", "group": "OH", "length_ang": 1.431, "bond_order": 0.89, "charge": -0.83, "hydrogen_bonds_accepted": 0, "angle_from_the_leaving_atom": 109}, {"atoms": "B5–F9", "group": "F", "length_ang": 1.45, "bond_order": 0.69, "charge": -0.53, "hydrogen_bonds_accepted": 0, "angle_from_the_leaving_atom": 103}]}, {"point": "saddle 4", "what": "Between the two ends of its descents, B5–N4 breaks.", "unstable_mode_per_cm": "186i", "that_mode_mostly_changes": ["N4–B5"], "free_energy_at_25_C_kJ_per_mol": {"ωB97M-V": 40.9, "PBE0-D3(BJ)": 42.5, "r²SCAN-D4": 32.2, "LC-ωPBE-D3(BJ)": 49.0, "ωB97M-V in C-PCM": 42.9}, "energy_without_thermal_terms_by_ωB97M-V_kJ_per_mol": -30.6, "centre": "B5", "centre's_charge": 0.94, "centre's_neighbours": [{"atoms": "B5–N4", "group": "NH₂(B), which leaves", "length_ang": 2.263, "bond_order": 0.19, "charge": -0.81, "hydrogen_bonds_accepted": 0}, {"atoms": "B5–N6", "group": "NH₂", "length_ang": 1.455, "bond_order": 0.95, "charge": -0.88, "hydrogen_bonds_accepted": 1, "angle_from_the_leaving_atom": 101}, {"atoms": "B5–O7", "group": "OH", "length_ang": 1.37, "bond_order": 1.02, "charge": -0.79, "hydrogen_bonds_accepted": 0, "angle_from_the_leaving_atom": 99}, {"atoms": "B5–F9", "group": "F", "length_ang": 1.383, "bond_order": 0.79, "charge": -0.47, "hydrogen_bonds_accepted": 0, "angle_from_the_leaving_atom": 96}]}, {"point": "the products' complex", "molecules": "BH₅NO₂F + BH₆N₃ + F⁻ + 2 H₂O", "free_energy_at_25_C_kJ_per_mol": {"ωB97M-V": -21.5, "PBE0-D3(BJ)": -24.2, "r²SCAN-D4": -31.4, "LC-ωPBE-D3(BJ)": -20.4, "ωB97M-V in C-PCM": -14.8}, "energy_without_thermal_terms_by_ωB97M-V_kJ_per_mol": -116.0, "centre": "B5", "centre's_charge": 0.94, "centre's_neighbours": [{"atoms": "B5–N4", "group": "NH₂(B), which leaves", "length_ang": 4.878, "bond_order": 0, "charge": -0.84, "hydrogen_bonds_accepted": 1}, {"atoms": "B5–N6", "group": "NH₃", "length_ang": 1.614, "bond_order": 0.6, "charge": -0.71, "hydrogen_bonds_accepted": 0}, {"atoms": "B5–O7", "group": "OH", "length_ang": 1.437, "bond_order": 0.86, "charge": -0.84, "hydrogen_bonds_accepted": 0}, {"atoms": "B5–F9", "group": "F", "length_ang": 1.447, "bond_order": 0.68, "charge": -0.54, "hydrogen_bonds_accepted": 0}, {"atoms": "B5–O12", "group": "OH", "length_ang": 1.44, "bond_order": 0.85, "charge": -0.84, "hydrogen_bonds_accepted": 0}]}], "barrier": {"at_25_C_kJ_per_mol": {"ωB97M-V": 62.7, "PBE0-D3(BJ)": 62.8, "r²SCAN-D4": 50.1, "LC-ωPBE-D3(BJ)": 67.7, "ωB97M-V in C-PCM": 71.3}, "range_over_the_methods_kJ_per_mol": 21.2, "that_range_as_percent_of_ωB97M-V's_barrier": 34, "by_ωB97M-V_it_runs": "from the separate reactants to saddle 1", "its_parts_by_ωB97M-V_kJ_per_mol": {"energy_in_a_vacuum": 46.6, "the_continuum": -74.0, "zero_point_energy": 24.3, "thermal_enthalpy": -9.3, "minus_T_times_entropy": 75.1}, "the_same_rise_by_the_structures'_B3LYP-D4_kJ_per_mol": 58.8}, "rates": [{"celsius": 25, "barrier_by_ωB97M-V_kJ_per_mol": 62.7, "log10_of_the_rate_per_second_with_1_mol_per_L_of_etchant": {"ωB97M-V": 1.8, "PBE0-D3(BJ)": 1.8, "r²SCAN-D4": 4.0, "LC-ωPBE-D3(BJ)": 0.9, "ωB97M-V in C-PCM": 0.3}, "log10_of_the_dilute_rate_constant_from_the_separate_reactants_by_ωB97M-V_L_per_mol_s": 1.8}, {"celsius": 80, "barrier_by_ωB97M-V_kJ_per_mol": 75.9, "log10_of_the_rate_per_second_with_1_mol_per_L_of_etchant": {"ωB97M-V": 1.6, "PBE0-D3(BJ)": 1.6, "r²SCAN-D4": 3.5, "LC-ωPBE-D3(BJ)": 0.9, "ωB97M-V in C-PCM": 0.4}}], "net_reaction": {"about": "That bond's reaction with the neutral reagent, between separate molecules in the continuum with no explicit water, each at 1 mol/L but for water, which is pure. Against eight measured equilibria, ωB97M-V's net reactions are 28 kJ/mol (109%) too favourable for the four in which HF replaces a borate's OH, and 6 (47%) off on average for the rest. Against the NBS tables (Wagman et al., J. Phys. Chem. Ref. Data 11, Suppl. 2, 1982), ωB97M-V in SMD hydrates a lone HF 14 kJ/mol (43%) too weakly, and a water 4 kJ/mol (16%) too strongly, which by itself makes the side with HF too high.", "smiles": "F + NB(N)NB(N)O >> NB(N)N + NB(O)F", "free_energy_at_25_C_kJ_per_mol": {"ωB97M-V": -59.9, "PBE0-D3(BJ)": -57.5, "r²SCAN-D4": -63.3, "LC-ωPBE-D3(BJ)": -59.2, "CCSD(T)": -55.7, "ωB97M-V in C-PCM": -60.5}, "energy_without_thermal_terms_by_ωB97M-V_kJ_per_mol": -44.8}, "other_saddles_or_held_points": {"about": "These are the structures' own B3LYP-D4 energies, with no thermal terms, above the reactants' complex. None is on the paths above.", "list": [{"between": ["intermediate 2", "an adduct"], "is_a_saddle": true, "energy_kJ_per_mol": 30.0, "changing_bonds_ang": ["O–H 1.20", "O–H 1.23"]}, {"between": ["the products' complex", "an adduct"], "is_a_saddle": true, "energy_kJ_per_mol": 54.7, "changing_bonds_ang": ["N–B 2.31"]}]}, "starts_in_the_search": 9388, "series": ["B–NHB(NH₂)₂, with NH₂ or OH on the centre, in which what changes is the number of OH groups on the centre", "B(NH₂)(OH)–NHB(NH₂)₂ with each etchant"], "structures_ang": {"the separate cluster": ["N -0.621 2.007 1.460", "B 0.115 0.943 0.843", "N 1.485 0.731 1.188", "N -0.560 0.101 -0.131", "B -0.110 -1.018 -0.909", "N -0.981 -1.689 -1.814", "O 1.213 -1.440 -0.762", "H -0.220 2.628 2.155", "H -1.597 2.195 1.262", "H 1.975 1.302 1.867", "H 2.040 -0.010 0.778", "H -1.534 0.349 -0.290", "H -0.694 -2.483 -2.375", "H -1.949 -1.419 -1.951", "H 1.436 -2.196 -1.322"], "the reactants' complex": ["N -2.910 -0.223 1.118", "B -1.589 -0.494 0.724", "N -1.295 -0.501 -0.768", "N -0.523 -0.713 1.640", "B 0.894 -1.015 1.500", "N 1.796 -0.538 2.505", "O 1.449 -1.691 0.444", "F 0.046 -2.647 -1.472", "F 0.655 1.222 -1.417", "O -0.670 3.310 -2.262", "O 1.390 -0.849 -2.987", "O 2.108 1.924 0.692", "H -3.199 -0.194 2.091", "H -3.659 -0.031 0.461", "H -0.566 0.226 -1.010", "H -0.875 -1.421 -1.093", "H -0.785 -0.501 2.602", "H 2.740 -0.908 2.573", "H 1.466 -0.128 3.373", "H 0.857 -2.093 -0.251", "H -2.125 -0.313 -1.337", "H -0.157 2.524 -1.929", "H -0.801 3.866 -1.480", "H 0.929 -1.572 -2.500", "H 1.183 -0.047 -2.453", "H 2.073 1.175 1.319", "H 1.565 1.632 -0.083"], "saddle 1": ["N -1.237 -3.463 1.292", "B -1.218 -2.082 0.937", "N -2.420 -1.439 0.470", "N 0.034 -1.349 0.989", "B 0.312 0.002 0.628", "N 1.781 0.458 0.865", "O -0.667 0.939 0.527", "F 0.872 -0.172 -1.494", "F -0.187 3.321 -0.239", "O 2.279 3.241 0.421", "O -1.325 -1.343 -2.299", "O 0.498 2.185 -2.573", "H -0.406 -3.977 1.561", "H -2.079 -4.028 1.270", "H -2.479 -0.425 0.496", "H -3.320 -1.889 0.610", "H 0.846 -1.920 1.214", "H 2.416 -0.109 0.293", "H 1.967 1.460 0.634", "H -0.425 1.872 0.242", "H 2.053 0.325 1.847", "H 2.800 3.400 -0.380", "H 1.324 3.371 0.143", "H -1.817 -1.443 -1.456", "H -0.477 -0.904 -2.016", "H 0.216 2.695 -1.778", "H 0.658 1.275 -2.204"], "intermediate 1": ["N 1.905 -1.774 0.336", "B 0.593 -1.576 -0.243", "N 0.431 -1.786 -1.671", "N -0.473 -1.063 0.551", "B -1.698 -0.330 0.109", "N -1.302 1.115 -0.513", "O -2.598 -0.122 1.231", "F -2.369 -0.996 -0.986", "F 0.439 2.349 1.216", "O -1.076 1.364 3.110", "O 1.222 0.860 -2.492", "O 2.433 1.173 0.044", "H 2.596 -2.343 -0.145", "H 2.002 -1.844 1.346", "H 1.082 -2.403 -2.151", "H -0.514 -1.887 -2.031", "H -0.231 -0.884 1.523", "H -0.710 1.655 0.161", "H -0.736 1.017 -1.364", "H -3.384 0.384 0.980", "H -2.120 1.683 -0.756", "H -1.680 0.820 2.561", "H -0.462 1.760 2.434", "H 0.949 -0.075 -2.322", "H 1.695 1.092 -1.660", "H 1.676 1.605 0.534", "H 2.330 0.208 0.197"], "saddle 2": ["N -1.646 -2.216 -0.900", "B -1.516 -0.830 -0.633", "N -2.622 0.052 -0.546", "N -0.138 -0.266 -0.437", "B 0.476 -0.273 0.994", "N -0.588 0.274 2.047", "O 1.629 0.574 1.109", "F 0.754 -1.631 1.360", "F -1.782 2.413 0.987", "O 1.549 -1.436 -1.902", "O 3.544 -0.242 -0.728", "O 0.627 3.120 0.292", "H -0.846 -2.827 -1.021", "H -2.541 -2.681 -1.002", "H -3.582 -0.265 -0.625", "H -2.512 0.986 -0.144", "H -0.139 0.711 -0.743", "H -0.136 0.478 2.944", "H 0.677 -0.846 -1.185", "H -0.320 2.909 0.528", "H -1.065 1.156 1.704", "H 2.820 -0.703 -1.272", "H 1.391 -1.164 -2.817", "H 2.339 0.319 0.476", "H 3.846 0.496 -1.277", "H 1.103 2.305 0.558", "H -1.324 -0.413 2.235"], "intermediate 2": ["N 2.124 0.920 -1.105", "B 1.005 0.065 -1.089", "N 0.445 -0.558 -2.225", "N 0.337 -0.202 0.251", "B -0.732 0.873 0.749", "N -1.967 0.848 -0.229", "O -0.215 2.185 0.827", "F -1.217 0.369 2.007", "F 2.297 2.319 1.460", "O -0.960 -2.793 0.118", "O 2.411 -0.042 2.400", "O -3.127 -1.542 -0.363", "H 2.394 1.463 -0.282", "H 2.591 1.187 -1.965", "H -0.321 -1.221 -2.171", "H 0.810 -0.426 -3.162", "H -3.453 -1.750 -1.250", "H -2.675 1.510 0.107", "H -1.713 1.157 -1.172", "H 0.737 2.245 1.118", "H -1.870 -2.333 -0.081", "H -0.113 -1.141 0.247", "H -1.070 -3.221 0.979", "H 3.233 -0.446 2.085", "H 1.058 -0.249 0.995", "H 2.440 0.909 2.066", "H -2.448 -0.126 -0.315"], "saddle 3": ["N -1.101 -1.204 2.567", "B -1.644 -1.386 1.279", "N -2.410 -2.505 0.891", "N -1.392 -0.300 0.247", "B -0.156 -0.574 -0.774", "N -0.026 0.672 -1.702", "O 1.033 -0.869 -0.063", "F 2.017 1.284 1.028", "F -0.542 -1.681 -1.582", "O 3.291 1.989 -1.202", "O -0.359 2.122 1.517", "O 2.047 0.560 -3.142", "H -0.549 -0.392 2.822", "H -1.191 -1.893 3.306", "H -2.614 -3.277 1.517", "H -2.761 -2.634 -0.051", "H -1.177 0.595 0.728", "H -0.855 0.808 -2.287", "H 0.096 1.537 -1.167", "H 1.432 -0.072 0.376", "H -2.239 -0.135 -0.308", "H 2.867 1.442 -1.920", "H 2.815 1.736 -0.372", "H -0.477 2.123 2.478", "H 0.591 1.829 1.367", "H 0.943 0.580 -2.410", "H 2.362 -0.355 -3.142"], "intermediate 3": ["N -2.508 -2.503 -0.170", "B -1.673 -1.471 0.309", "N -1.999 -0.633 1.396", "N -0.344 -1.251 -0.385", "B -0.273 -0.119 -1.573", "N -0.719 1.212 -0.997", "O 1.037 -0.112 -2.149", "F 3.067 0.589 -0.604", "F -1.188 -0.627 -2.577", "O 2.485 3.028 0.171", "O 1.890 -0.451 1.405", "O 0.238 1.833 1.493", "H -2.267 -3.085 -0.964", "H -3.427 -2.694 0.216", "H -1.409 0.136 1.697", "H -2.883 -0.698 1.890", "H -0.031 -2.122 -0.824", "H -1.727 1.252 -0.837", "H -0.498 1.971 -1.644", "H 1.758 0.195 -1.546", "H 0.390 -1.013 0.304", "H 2.763 2.136 -0.169", "H 1.691 2.807 0.702", "H 2.489 -0.982 1.948", "H 2.440 -0.082 0.648", "H -0.108 1.620 0.565", "H 0.808 1.064 1.694"], "saddle 4": ["N -1.875 -1.807 -2.822", "B -1.355 -0.621 -2.221", "N -2.188 0.515 -1.990", "N 0.038 -0.581 -1.789", "B 0.268 -1.137 0.392", "N -0.567 -0.132 1.033", "O 1.636 -1.120 0.466", "F 2.555 1.220 0.895", "F -0.298 -2.392 0.270", "O 1.158 2.257 -1.032", "O 1.893 1.620 3.412", "O -0.148 -0.339 3.784", "H -1.314 -2.638 -2.972", "H -2.851 -1.922 -3.072", "H -1.850 1.362 -1.548", "H -3.176 0.535 -2.214", "H 0.471 0.342 -1.723", "H -1.554 -0.166 0.779", "H -0.236 0.827 0.943", "H 2.018 -0.209 0.649", "H 0.674 -1.235 -2.241", "H 1.738 2.853 -1.526", "H 1.725 1.900 -0.291", "H 1.210 0.941 3.595", "H 2.139 1.476 2.461", "H -0.349 -0.340 2.804", "H 0.242 -1.209 3.958"], "the products' complex": ["N 1.017 -2.170 1.104", "B 1.371 -0.931 1.737", "N 0.441 -0.303 2.642", "N 2.574 -0.237 1.349", "B -2.064 -0.093 -0.157", "N -0.930 -0.894 -0.981", "O -3.015 0.486 -1.065", "F 0.386 0.901 -2.575", "F -2.738 -1.120 0.608", "O 2.001 1.785 -0.715", "O -1.649 2.452 -2.558", "O -1.441 0.887 0.694", "H 1.710 -2.705 0.589", "H 0.283 -2.757 1.489", "H -0.261 -0.868 3.112", "H 0.750 0.472 3.223", "H 2.954 0.474 1.970", "H -1.347 -1.624 -1.566", "H -0.400 -0.247 -1.610", "H -2.613 1.214 -1.586", "H -1.970 2.535 -3.468", "H -0.248 -1.355 -0.354", "H 2.120 1.056 -0.067", "H -0.830 1.872 -2.617", "H 1.389 1.428 -1.412", "H -0.803 0.497 1.329", "H 3.315 -0.756 0.885"]}, "run_times": ["search by a learned potential (OrbMol-v2) plus a model of solvation (27 atoms): 904 s on 32 vCPUs (AMD EPYC).", "convergence of saddles, with the descents to their ends, by B3LYP-D4 in C-PCM water, in PySCF, 6 runs (27 atoms): 650 to 852 s each on 8 vCPUs (AMD EPYC, Intel Xeon).", "relaxation of the lowest candidates by B3LYP-D4 in C-PCM water, in PySCF, 6 runs (27 atoms): 55 to 476 s each on 8 vCPUs (AMD EPYC, Intel Xeon).", "vibrations by B3LYP-D4 in C-PCM water, in PySCF, 9 runs (27 atoms): 613 to 1,167 s each on 16 vCPUs (AMD EPYC, Intel Xeon).", "def2-TZVPD single points in PySCF, in four functionals in SMD water, and in ωB97M-V also in C-PCM and a vacuum, 16 runs (2 to 27 atoms): 11 to 1,140 s each on 4 vCPUs (AMD EPYC, Intel Xeon).", "search by a learned potential (OrbMol-v2) plus a model of solvation, 2 runs (12 to 15 atoms): 162 to 333 s each on 16 vCPUs (AMD EPYC).", "relaxation of the lowest candidates by B3LYP-D4 in C-PCM water, in PySCF, 5 runs (2 to 15 atoms): 12 to 130 s each on 4 vCPUs (AMD EPYC, Intel Xeon).", "vibrations by B3LYP-D4 in C-PCM water, in PySCF, 5 runs (2 to 15 atoms): 7 to 301 s each on 4 vCPUs (AMD EPYC, Intel Xeon).", "search by a learned potential (OrbMol-v2) plus a model of solvation, 3 runs (2 to 10 atoms): 11 to 273 s each on 4 vCPUs (AMD EPYC)."]}